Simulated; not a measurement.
{"formula": "YSi2", "space_group": "I4_1/amd", "property": "optical response and colour of a metal", "method": {"name": "r²SCAN", "program": "dft", "known_error": "In our tests on 21 metals, its reflectance near 633 nm missed the measured one by 4 percentage points in the median, but by 19 to 28 in copper, TiN and AuAl₂, and in an earlier test by 38 in VN."}, "notes": ["The spectrum is that of independent particles, without local fields or spin–orbit coupling. The free electrons' damping isn't calculated, but taken as 0.1 eV. The transitions between bands are smeared by 0.1 eV, and their lifetimes, which would smooth peaks and dips, are left out.", "A reflectance is a flat surface's at normal incidence, and the colour is that of its mirror reflection in daylight. They and ε are means over polarisations. The film is free-standing and has that mean ε, and the sunlight is AM1.5G. The sphere is far smaller than the wavelength, and a value for a range is a mean over photon energy.", "The lowest plasmon is taken as the first energy at which ε₁ rises through zero with an ε₂ under 2, or under 5 if that zero is sharp. The strongest peak of energy loss can lie far higher. Over 8 eV ε₁ often grazes zero, so the plasmon can be many eV wide, and another zero could have counted. Its energy hasn't been tested against measurement."], "caution": "The crystal's structure or ground state is in some doubt; see the notes after the results.", "values": {"unscreened_plasma_energy_of_free_electrons_eV": 5.61, "least_unscreened_plasma_energy_over_polarisations_eV": 5.19, "polarisation_of_plasmon_and_onset": "along c", "lowest_plasmon_eV": 15.9, "interband_onset_eV": null, "reflectance_percent": {"450 nm": 55, "550 nm": 64, "633 nm": 66, "650 nm": 67}, "permittivity_at_633_nm": {"ε1": -12, "ε2": 21}, "interband_ε2": {"0.5 eV": 78, "0.75 eV": 68, "1 eV": 52, "1.25 eV": 39, "1.5 eV": 29, "2 eV": 20, "3 eV": 12, "5 eV": 9.4}, "plasmonic_quality_−ε1/ε2_at_633_nm": 0.57, "colour_CIELAB": {"L*": 84, "a*": -1, "b*": 7, "C*": 7}, "sunlight_absorbed_by_an_opaque_piece_percent": 32, "daylight_through_a_10_nm_film_percent": 22, "width_of_hyperbolic_range_eV": 0.0, "absorption_of_a_small_sphere_in_water_um2_per_um3": {"400 to 700 nm": 16, "700 to 1350 nm": 3.8}, "mean_interband_ε2_from_800_to_2500_nm": 53}, "structure": {"origin_choice": 2, "cell": {"a": 3.99, "c": 14.439}, "sites": [["Y", "4a", 0, 0.75, 0.125], ["Si", "8e", 0, 0.25, 0.2925]], "relaxed_in": "r²SCAN", "starting_structure": "a calculated one from the Materials Project"}, "ground_state": {"method": "r²SCAN", "program": "dft", "energy_above_hull_meV_per_atom": 78, "magnetic_order": "none"}, "notes_on_the_results": {"notes": ["The free electrons' plasma energy is 5.61 eV (5.2 across c and 6.3 along c). The plasmon is given for light polarised along c, where the crystal conducts best. With the transitions between bands, the lowest plasmon lies at 15.90 eV, where that polarisation's ε₁ rises through zero and ε₂, with the free electrons' part, is 0.12.", "For light polarised along c, the ε₂ of the transitions between bands is already over 1 at 0.3 eV, the lowest energy that is looked at, so no onset is given. A clear window, in which it stays under 1 just above the plasmon, is looked for only where the plasmon lies under 5 eV.", "At 633 nm, by axis, ε is −7.3 + 20i across c and −21 + 23i along c. Depending on the polarisation, it reflects 62% across c and 75% along c, a contrast of 14 points by the unrounded values.", "The absorption of a small sphere of it in water has no strong, clear peak between 0.5 and 5 eV, but rises to 60 μm² per μm³ by 5 eV. The sphere's plasmon needs ε₁ near −3.5 and a small ε₂.", "From 3.72 eV to 4.10 eV, ε₁ is negative for one polarisation and positive for another. But to count as hyperbolic it has to be larger in size than ε₂ in both, and no such range is 0.05 eV wide. Within that stretch it comes nearest at 3.80 eV, where ε is 0.20 + 11i across c and −7.0 + 8.5i along c.", "The remaining notes are on the crystal's structure and ground state.", "Learned potentials relaxed some other structures of this formula and put them higher, and DFT didn't calculate them, so one may still be lower."]}, "run_times": {"this_property": ["r²SCAN single point with independent-particle optics (6 atoms, 512 k-points, 44 empty bands): 12 min on 4 vCPUs (Intel Xeon)."]}}